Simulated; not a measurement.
{"formula": "Ti3TlN", "space_group": "Pm-3m", "property": "magnetic ordering temperature, exchange couplings and magnons", "method": {"name": "r²SCAN linear response, with a classical Monte Carlo", "program": "The DFT code and UppASD 6.0.2"}, "notes": ["The spins are turned slightly, with all the electrons free to relax, and the energy is mapped on E = −Σ J e·e over pairs of unit vectors, so a positive J favours parallel spins.", "The model leaves out anisotropy, which can hold a collinear order against a small gain.", "The Curie–Weiss temperature is much rougher than an ordering temperature, and can have the wrong sign where couplings compete.", "A coupling's neighbours are the number of such pairs that an atom of its first site has, on average.", "The values leave out spin–orbit coupling.", "The remaining notes are on the crystal's structure and ground state.", "A real form can lie above another if it is made at high pressure or temperature. DFT can also misrank two forms, as r²SCAN puts rutile above anatase, and hcp Co above bcc."], "caution": "Some of these results are doubtful; see the notes after them.", "structure": {"cell": {"a": 4.207}, "sites": [["Ti", "3c", 0, 0.5, 0.5], ["Tl", "1a", 0, 0, 0], ["N", "1b", 0.5, 0.5, 0.5]], "relaxed_in": "r²SCAN", "starting_structure": "a calculated one from the Materials Project"}, "values": {"neel_temperature_K": null, "mean_field_temperature_K": null, "curie_weiss_temperature_K": 35, "model_keeps_the_order": false, "magnon_bandwidth_meV": null, "mean_spins_with_what_they_induce_μB": {"Ti": 0.7}, "chief_couplings": [{"pair": "Ti–Ti", "distance_Å": 2.97, "neighbours": 2.67, "spins": "parallel", "J_meV": 6.5}, {"pair": "Ti–Ti", "distance_Å": 2.97, "neighbours": 5.33, "spins": "half opposed", "J_meV": 2.8}, {"pair": "Ti–Ti", "distance_Å": 4.21, "neighbours": 6, "spins": "33% opposed", "J_meV": {"from": -8.1, "to": 7.5}}, {"pair": "Ti–Ti", "distance_Å": 5.15, "neighbours": 5.33, "spins": "opposed", "J_meV": -1.1}, {"pair": "Ti–Ti", "distance_Å": 5.15, "neighbours": 10.7, "spins": "half opposed", "J_meV": 0.4}, {"pair": "Ti–Ti", "distance_Å": 5.95, "neighbours": 2.67, "spins": "opposed", "J_meV": -6.5}, {"pair": "Ti–Ti", "distance_Å": 5.95, "neighbours": 9.33, "spins": "57% opposed", "J_meV": -0.9}, {"pair": "Ti–Ti", "distance_Å": 6.65, "neighbours": 16, "spins": "33% opposed", "J_meV": {"from": -1.5, "to": 0.6}}, {"pair": "Ti–Ti", "distance_Å": 8.41, "neighbours": 6, "spins": "parallel", "J_meV": {"from": -0.8, "to": 1.0}}, {"pair": "Ti–Ti", "distance_Å": 8.92, "neighbours": 16, "spins": "half opposed", "J_meV": -0.38}, {"pair": "Ti–Ti", "distance_Å": 8.92, "neighbours": 8, "spins": "parallel", "J_meV": -0.12}]}, "ground_state": {"method": "r²SCAN", "program": "dft", "energy_above_hull_meV_per_atom": 37, "magnetic_order": "antiferromagnetic", "kind_of_order_is_decided_in_this_method": null}, "notes_on_the_results": {"notes": ["In this calculation it is a metal.", "All of one atom's couplings add up to: Ti +59.1 meV. In such a sum each counts as positive where it favours this order. The model fades them out between 12 and 24 Å, and each sum is of the faded ones, though the chief couplings are given whole. Pairs that the crystal's symmetry relates have different couplings in this order, which no Heisenberg model on a rigid lattice would give. One cause may be that the order strains the cell, so that the pairs' lengths differ from those listed by up to 0.19 Å. The couplings are therefore averaged for all but the magnons, and then add up to: Ti +18.2 meV. In the model, parallel spins lie 4.6 meV per spin above this order, with the structure held.", "Cooled in UppASD, the model ends in a spiral or canted state, 12 meV per spin below this order. That gain is 56.3% of the cooled state's energy. In that state the Ti–Ti pairs at 2.97 Å that are parallel in this order have a mean cosine of 0.00, and the Ti–Ti pairs at 5.95 Å that are opposed in this order have a mean cosine of −0.33.", "In a classical Monte Carlo (UppASD) the cooled state orders at 108 K, against 161 K in mean field. Since that state isn't the collinear order that was calculated, neither of its temperatures is given as a value. Couplings from small turns may not hold so far from the calculated order, so they suggest only that turning some spins would lower it. Moments this small change their size as they turn, which the model leaves out, so the temperatures may be wrong by a factor of two or more.", "The response is on a k-mesh of 576 points, with a smearing of 0.1 eV.", "A metal's distant couplings converge slowly. In our test on 142 metals of up to 16 atoms, by the force theorem, a k-mesh 1.5 times as fine, with the couplings faded out by 36 Å, changed the mean-field temperature by a median 1%. It changed those stiffnesses and magnon speeds that we would give as values by a median 3%, and one in ten by over 14%, and it reversed the order's stability against small turns in 9 of the metals.", "The remaining notes are on the crystal's structure and ground state.", "Whether the kind of order is decided isn't given, since it didn't pass our checks.", "The crystal lies 37 meV per atom above another structure of this formula, one from OQMD in space group Cmcm.", "DFT often gives a metal weak moments that the real one lacks, so this one's may not be real.", "In its magnetic order, a distortion strains the crystal by up to 2.5% and shifts atoms by up to 0.03 Å, which is averaged out in the structure that is given."]}, "run_times": {"this_property": ["r²SCAN single point (10 atoms, 100 k-points, spin-polarised, light settings): 12 s on 4 vCPUs (AMD EPYC).", "r²SCAN single point with exchange couplings (10 atoms, 576 k-points, spin-polarised): 11 min on 16 vCPUs (Intel Xeon).", "UppASD, classical Heisenberg Monte Carlo temperature scan with the model's ground state and spin waves (6 spins and 6,982 couplings per cell, supercells of some thousands of spins): 11 min on 4 vCPUs (AMD EPYC).", "Together these used 3.7 vCPU-hours."]}}